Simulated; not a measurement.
{"formula": "MgIrGa", "space_group": "I4mm", "property": "optical response and colour of a metal", "method": {"name": "r²SCAN", "program": "dft", "known_error": "In our tests on 21 metals, its reflectance near 633 nm missed the measured one by 4 percentage points in the median, but by 19 to 28 in copper, TiN and AuAl₂, and in an earlier test by 38 in VN."}, "notes": ["The spectrum is that of independent particles, without local fields or spin–orbit coupling. The free electrons' damping isn't calculated, but taken as 0.1 eV. The transitions between bands are smeared by 0.1 eV, and their lifetimes, which would smooth peaks and dips, are left out.", "A reflectance is a flat surface's at normal incidence, and the colour is that of its mirror reflection in daylight. They and ε are means over polarisations. The film is free-standing and has that mean ε, and the sunlight is AM1.5G. The sphere is far smaller than the wavelength, and a value for a range is a mean over photon energy. The dip is the lowest clear local minimum from 390 to 750 nm, and its place is only rough.", "The lowest plasmon is taken as the first energy at which ε₁ rises through zero with an ε₂ under 2, or under 5 if that zero is sharp. The strongest peak of energy loss can lie far higher. Over 8 eV ε₁ often grazes zero, so the plasmon can be many eV wide, and another zero could have counted. Its energy hasn't been tested against measurement."], "structure": {"cell": {"a": 3.162, "c": 9.08}, "sites": [["Mg", "2a", 0, 0, 0], ["Ir", "2a", 0, 0, 0.3264], ["Ga", "2a", 0, 0, 0.6843]], "relaxed_in": "r²SCAN", "starting_structure": "a calculated one from the Alexandria database"}, "values": {"unscreened_plasma_energy_of_free_electrons_eV": 3.22, "least_unscreened_plasma_energy_over_polarisations_eV": 2.92, "polarisation_of_plasmon_and_onset": "along c", "lowest_plasmon_eV": 17.91, "interband_onset_eV": null, "reflectance_percent": {"450 nm": 45, "550 nm": 46, "633 nm": 49, "650 nm": 49}, "permittivity_at_633_nm": {"ε1": 14, "ε2": 21}, "dip_in_reflectance": {"wavelength_nm": 460, "reflectance_percent": 44}, "interband_ε2": {"0.5 eV": 22, "0.75 eV": 15, "1 eV": 12, "1.25 eV": 11, "1.5 eV": 14, "2 eV": 21, "3 eV": 25, "5 eV": 13}, "colour_CIELAB": {"L*": 74, "a*": 2, "b*": 1, "C*": 2}, "sunlight_absorbed_by_an_opaque_piece_percent": 53, "daylight_through_a_10_nm_film_percent": 23, "width_of_hyperbolic_range_eV": 0.0, "absorption_of_a_small_sphere_in_water_um2_per_um3": {"400 to 700 nm": 8.8, "700 to 1350 nm": 4.0}, "mean_interband_ε2_from_800_to_2500_nm": 14}, "ground_state": {"method": "r²SCAN", "program": "dft", "energy_above_hull_meV_per_atom": 89, "magnetic_order": "none"}, "notes_on_the_results": {"notes": ["The free electrons' plasma energy is 3.22 eV (2.9 across c and 3.7 along c). The plasmon is given for light polarised along c, where the crystal conducts best. That polarisation's ε₁ first rises through zero at 0.77 eV, but with an ε₂ of 10 that is too damped to count as a plasmon. The lowest zero that is sharp, or has little loss, is the plasmon at 17.91 eV.", "Up to 8 eV, the mean ε₂ of the transitions between bands has local peaks of 21 at 2.0 eV, 25 at 3.0 eV and 16 at 4.7 eV. For light polarised along c, the ε₂ of the transitions between bands is already over 1 at 0.3 eV, the lowest energy that is looked at, so no onset is given. A clear window, in which it stays under 1 just above the plasmon, is looked for only where the plasmon lies under 5 eV.", "At 633 nm, depending on the polarisation, it reflects 47% across c and 54% along c, a contrast of 6 points by the unrounded values.", "Between 0.5 and 5 eV, a small sphere of it in water absorbs with its most prominent peak at 4.16 eV, where its cross-section for each volume is 37 μm² per μm³ and ε is −2.1 + 11i for the polarisation that absorbs most. The sphere's plasmon needs ε₁ near −3.5 and a small ε₂.", "From 3.08 eV to 3.92 eV, ε₁ is negative for one polarisation and positive for another, and that is the widest of several such stretches. But to count as hyperbolic it has to be larger in size than ε₂ in both, and no such range is 0.05 eV wide. Within that stretch it comes nearest at 3.76 eV, where ε is 2.3 + 15i across c and −2.8 + 15i along c.", "The remaining notes are on the crystal's structure and ground state.", "Another structure of this formula, one from Alexandria in space group I2_12_12_1, lies 59 meV per atom below the crystal."]}, "run_times": {"this_property": ["r²SCAN single point with independent-particle optics (3 atoms, 1,600 k-points, 800-point k-mesh for the optics, 41 bands, k·p interpolation between the k-points): 25 s on 4 vCPUs (AMD EPYC)."]}}